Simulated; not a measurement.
{"formula": "Ba2Ag5CmS6", "space_group": "C2/m", "property": "relaxed structure and formation energy", "method": {"name": "r²SCAN", "program": "dft", "known_error": "On compounds of Pa to Cm in our tests, with or without rVV10, it missed over 50 measured formation enthalpies by 0.07 to 0.08 eV per atom and 147 volumes by 2.2% on average."}, "notes": ["DFT took every step of the relaxation. No distortion of lower symmetry was looked for, except any that an order of spins or orbitals brings, so the crystal may be unstable against one.", "The values with spin–orbit coupling rest on a further run, with no atom moved and the spins started along c. All the others leave it out. With Pa to Cm we haven't tested the coupling's effect on the formation energy against measurement, and it can differ much between functionals and between programs.", "The hull is built from a list of measured and predicted phases of these elements, in the same method. Most of those were relaxed by a learned potential and then loosely by DFT, which in a few left the potential's cell as it was.", "In our tests the cohesive energies of 22 transition metals missed by 0.4 eV per atom on average, and a compound carries its elements' errors in proportion.", "In our tests the cohesive energies of Th to Cm missed by up to 1 eV per atom.", "The density takes Cm's mass number as 247.", "A label such as Ag1 counts that element's sites, in the structure's order.", "Our list of phases has no other structure of this formula, so none was compared.", "Nearly all the compounds of Cm from which the hull is built are copies of like elements' compounds, so a missing competing phase is likelier than usual.", "Curium has no stable isotope, so this crystal is radioactive.", "Its gap is called direct or indirect in the zone of the magnetic cell, which is twice as large as the crystal's primitive cell and folds its bands.", "The gap in r²SCAN is typically 20 to 30% too narrow, by our tests.", "r²SCAN can choose the wrong magnetic order, or give one to a crystal that really has none."], "values": {"formation_energy_eV_per_atom": -1.221, "energy_above_hull_meV_per_atom": 0, "cohesive_energy_eV_per_atom": 4.07, "band_gap_eV": 1.71, "gap_is_direct": false, "least_direct_gap_eV": 1.84, "density_g_per_cm3": 6.32, "volume_Å3_per_atom": 23.54, "magnetic_order": "antiferromagnetic", "kind_of_order_is_decided_in_this_method": true, "net_moment_μB_per_formula_unit": 0.0, "formation_energy_with_spin_orbit_eV_per_atom": -1.215, "band_gap_with_spin_orbit_eV": 1.69, "dimensions_of_bonding": 3, "is_polar": false, "nearest_neighbours_Å": {"Ag–S": 2.4, "Cm–S": 2.82, "Ba–S": 3.17}, "neighbours": {"Ag1": "2 S at 2.40 Å (180° apart) and 6 Ag (2 at 2.83 and 4 at 2.98 Å)", "Ag2": "4 S (2 at 2.58, 1 at 2.59 and 1 at 2.70 Å) and 1 Ag at 2.83 Å [AgS₄, with angles of 98, 105, 109 and 118°]", "Ag3": "4 S (1 at 2.57, 2 at 2.63 and 1 at 2.90 Å) and 2 Ag at 2.98 Å [AgS₄, with angles of 90, 97, 107 and 126°]", "Ba": "7 S at 3.17 to 3.29 Å", "Cm": "6 S (2 at 2.82 and 4 at 2.85 Å) [CmS₆ octahedron, angles 85 to 95°]", "S1": "1 Ag at 2.59 Å, 2 Cm at 2.85 Å and 3 Ba (1 at 3.22 and 2 at 3.29 Å)", "S2": "5 Ag at 2.40 to 2.90 Å and 2 Ba at 3.20 Å", "S3": "3 Ag (1 at 2.57 and 2 at 2.58 Å), 1 Cm at 2.82 Å and 2 Ba at 3.17 Å"}, "shortest_distances_of_other_pairs_Å": {"Ag–Cm": 3.51, "Ag–Ba": 3.82}, "lowest_mixture_of_other_formulas": [{"formula": "BaAgCmS3", "space_group": "Cmcm", "share_of_atoms": 0.429, "formation_energy_eV_per_atom": -1.847, "structure_is_by_analogy": true}, {"formula": "BaAg8S5", "space_group": "P2_1/m", "share_of_atoms": 0.333, "formation_energy_eV_per_atom": -0.473, "structure_is_from": "the Materials Project"}, {"formula": "BaAg2S2", "space_group": "R-3", "share_of_atoms": 0.238, "formation_energy_eV_per_atom": -1.079, "structure_is_from": "our own calculations"}], "energy_above_that_mixture_meV_per_atom": -14}, "structure": {"cell": {"a": 13.98, "b": 4.215, "c": 11.225, "beta": 94.94}, "sites": [["Ag", "2a", 0, 0, 0], ["Ag", "4i", 0.019, 0, 0.2529], ["Ag", "4i", 0.3559, 0, 0.0396], ["Ba", "4i", 0.2526, 0, 0.7056], ["Cm", "2d", 0, 0.5, 0.5], ["S", "4i", 0.1281, 0, 0.4511], ["S", "4i", 0.1584, 0, 0.1003], ["S", "4i", 0.4133, 0, 0.2636]], "relaxed_in": "r²SCAN", "before_relaxation": {"source": "a guess, made by putting other elements into another crystal's structure, with its cell estimated from like compounds, by learned potentials and a fit to DFT's volumes", "space_group": "C2/m", "cell": {"a": 14.049, "b": 4.213, "c": 11.25, "beta": 95.07}, "sites": [["Ag", "2a", 0, 0, 0], ["Ag", "4i", 0.017, 0, 0.2567], ["Ag", "4i", 0.3538, 0, 0.0393], ["Ba", "4i", 0.2524, 0, 0.7061], ["Cm", "2d", 0, 0.5, 0.5], ["S", "4i", 0.1274, 0, 0.4514], ["S", "4i", 0.1564, 0, 0.1008], ["S", "4i", 0.4123, 0, 0.263]]}}, "notes_on_the_results": {"notes": ["Through its 2 S, Ag1 shares corners with 8 Ag (Ag–S–Ag 67 to 139°) and 4 Ba. Through its 4 S, Ag2 shares edges with 3 Ba and 2 Cm, and corners with 8 Ag (Ag–S–Ag 67 to 154°) and 3 Ba. Through its 4 S, Ag3 shares edges with 2 Ag and 3 Ba, and corners with 10 Ag (Ag–S–Ag 73 to 154°), 2 Ba and 1 Cm. Through its 7 S, Ba shares faces with 2 Ba, edges with 6 Ag, 2 Ba and 3 Cm, and corners with 7 Ag and 2 Cm. Through its 6 S, Cm shares edges with 4 Ag, 6 Ba and 2 Cm, and corners with 2 Ag and 4 Ba.", "The formation energy is relative to fcc Ag, bcc Ba, antiferromagnetic distorted double hcp Cm and orthorhombic S₈.", "The BaAg₂S₂ in the mixture lies 27 meV per atom below a measured form, which is in space group P-3m1 (COD 1509711).", "The relaxed crystal is itself among the listed phases, one built by analogy with a form of Ba₂YAg₅S₆."]}, "run_times": {"relaxation_and_ground_state": ["r²SCAN single point, 6 runs (spin-polarised): from 50 s (14 atoms, 24 k-points, light settings) to 76 s (28 atoms, 12 k-points, light settings) on 4 vCPUs (Intel Xeon), summing to 6.5 min.", "r²SCAN single point, 7 runs (spin-polarised): from 9 s (28 atoms, 12 k-points, light settings) to 2.0 min (28 atoms, 72 k-points) on 16 vCPUs, summing to 4.1 min.", "r²SCAN relaxation (14 atoms, 36 k-points, spin-polarised, 7 steps): 36 s on 16 vCPUs (AMD EPYC).", "r²SCAN single point with band energies, 4 runs (28 atoms, spin-polarised): from 19 s (12 k-points, bands at 13 k-points) to 3.3 min (72 k-points, bands at 65 k-points) on 16 vCPUs, summing to 5.5 min.", "r²SCAN+SOC single point with band energies (28 atoms, 12 k-points, bands at 13 k-points): 4.3 min on 16 vCPUs (AMD EPYC).", "Together these used 4.3 vCPU-hours."]}}